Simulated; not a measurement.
{"formula": "Rb2PbCr2O8", "space_group": "R-3m", "property": "surface energy and band edges", "of": {"face": "(0 0 0 1)", "termination": "Rb, with 3 O at 1.03 Å beneath it as cut"}, "method": {"name": "r²SCAN on a slab, with HSE06 for the band edges that are marked so", "program": "dft", "known_error": "In our tests on ten faces, ionisation energies were on average 0.4 eV off in HSE06 and 0.8 in r²SCAN, and up to 1.1 and 1.7 too low (MgO), and seven faces' affinities 0.3 and 0.4 eV off on average, and up to 0.9 and 1.2; the surface energy is untested."}, "notes": ["The cut breaks 20.8 Rb–O (2.97 Å) bonds per nm², for the two new faces together.", "The slab is bare and stoichiometric. A learned potential (PET-OMat) chose its cut and starting positions, from which r²SCAN relaxed it, with its middle held. A reconstruction may have been missed.", "The remaining notes are on the crystal's structure and ground state.", "In a chromate or an alkali metal's vanadate, the gap in r²SCAN can be too wide, as four were by 15 to 23% in our tests.", "With spin–orbit coupling a gap in r²SCAN is usually too narrow, so it needn't be nearer the real one than the gap without."], "structure": {"cell": {"a": 5.766, "c": 21.778}, "sites": [["Rb", "6c", 0, 0, 0.1979], ["Pb", "3a", 0, 0, 0], ["Cr", "6c", 0, 0, 0.3969], ["O", "6c", 0, 0, 0.3228], ["O", "18h", 0.1566, 0.8434, 0.5786]], "relaxed_in": "r²SCAN", "starting_structure": "a calculated one from the Materials Cloud three-dimensional crystals database, as copied in the data set Massive Atomic Diversity", "slab": {"atoms": 39, "thickness_A": 21.8, "surface_cell": {"a": 5.77, "b": 5.77, "gamma": 120.0}}}, "values": {"surface_energy_J_per_m2": 0.22, "ionisation_energy_eV": 4.57, "electron_affinity_eV": 1.92, "ionisation_energy_hse06_eV": 5.2, "electron_affinity_hse06_eV": 1.57, "gap_at_face_eV": 2.66, "tensile_surface_stress_averaged_over_directions_N_per_m": 0.3, "outer_atoms_move_out_from_slab_middle_A": {"Rb": -0.1}}, "ground_state": {"method": "r²SCAN", "program": "dft", "energy_above_hull_meV_per_atom": 0, "magnetic_order": "none"}, "notes_on_the_results": {"notes": ["The values leave out spin–orbit coupling, which takes the crystal's gap from 2.66 to 2.48 eV, and can move both band edges."]}, "run_times": {"this_property": ["The learned potential PET-OMat, first guess at the structure, which DFT may not use (13 atoms): 9 s on 4 vCPUs (AMD EPYC).", "The learned potential PET-OMat, screening and relaxations of candidate slabs, 3 runs (at most 128 atoms): from 2.3 min (1 face) to 8.1 min (13 faces) on 16 vCPUs, summing to 13 min.", "r²SCAN relaxation in a fixed cell, 8 runs (cell with vacuum): from 10 s (26 atoms, 9 k-points, 4 steps) to 93 s (78 atoms, 6 k-points, 8 steps) on 16 vCPUs (Intel Xeon), summing to 5.9 min.", "r²SCAN single point, 8 runs: from 8 s (13 atoms, 4×4×4 k-mesh) to 44 s (39 atoms, 6 k-points, cell with vacuum) on 4 vCPUs (Intel Xeon), summing to 3.3 min.", "r²SCAN single point, 7 runs (cell with vacuum): from 18 s (52 atoms, 4 k-points) to 73 s (78 atoms, 9 k-points) on 16 vCPUs (Intel Xeon), summing to 4.4 min.", "r²SCAN single point with band energies, 4 runs (cell with vacuum): from 21 s (39 atoms, 16 k-points, bands at 12 k-points) to 82 s (78 atoms, 9 k-points, bands at 17 k-points) on 16 vCPUs (Intel Xeon), summing to 4.0 min.", "r²SCAN single point with band energies, 2 runs (13 atoms, bands at 1 k-point): 7 s (49 k-points) and 8 s (50 k-points) on 4 vCPUs (Intel Xeon).", "HSE06 single point with band energies (13 atoms, 50 k-points, bands at 2 k-points): 39 s on 16 vCPUs (Intel Xeon).", "HSE06 single point, 4 runs (cell with vacuum): from 24 s (26 atoms, 9 k-points) to 2.6 min (39 atoms, 6 k-points) on 16 vCPUs, summing to 7.3 min.", "Together these used 9.6 vCPU-hours.", "These runs were for 4 cuts of its faces together."]}}